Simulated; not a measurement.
{"formula": "WPd12In3", "space_group": "P4/mmm", "property": "optical response and colour of a metal", "method": {"name": "r²SCAN", "program": "dft", "known_error": "In our tests on 21 metals, its reflectance near 633 nm missed the measured one by 4 percentage points in the median, but by 19 to 28 in copper, TiN and AuAl₂, and in an earlier test by 38 in VN."}, "notes": ["The spectrum is that of independent particles, without local fields or spin–orbit coupling. The free electrons' damping isn't calculated, but taken as 0.1 eV. The transitions between bands are smeared by 0.1 eV, and their lifetimes, which would smooth peaks and dips, are left out.", "A reflectance is a flat surface's at normal incidence, and the colour is that of its mirror reflection in daylight. They and ε are means over polarisations. The film is free-standing and has that mean ε, and the sunlight is AM1.5G. The sphere is far smaller than the wavelength, and a value for a range is a mean over photon energy.", "The lowest plasmon is taken as the first energy at which ε₁ rises through zero with an ε₂ under 2, or under 5 if that zero is sharp."], "values": {"unscreened_plasma_energy_of_free_electrons_eV": 2.97, "least_unscreened_plasma_energy_over_polarisations_eV": 1.69, "polarisation_of_plasmon_and_onset": "across c", "lowest_plasmon_eV": null, "interband_onset_eV": null, "reflectance_percent": {"450 nm": 60, "550 nm": 61, "633 nm": 66, "650 nm": 67}, "permittivity_at_633_nm": {"ε1": -10, "ε2": 28}, "interband_ε2": {"0.5 eV": 50, "0.75 eV": 54, "1 eV": 52, "1.25 eV": 49, "1.5 eV": 46, "2 eV": 26, "3 eV": 15, "5 eV": 5.9}, "plasmonic_quality_−ε1/ε2_at_633_nm": 0.36, "colour_CIELAB": {"L*": 83, "a*": 3, "b*": 1, "C*": 3}, "sunlight_absorbed_by_an_opaque_piece_percent": 36, "daylight_through_a_10_nm_film_percent": 18, "width_of_hyperbolic_range_eV": 0.0, "absorption_of_a_small_sphere_in_water_um2_per_um3": {"400 to 700 nm": 13, "700 to 1350 nm": 2.9}, "mean_interband_ε2_from_800_to_2500_nm": 50}, "structure": {"cell": {"a": 3.954, "c": 16.061}, "sites": [["W", "1a", 0, 0, 0], ["Pd", "1c", 0.5, 0.5, 0], ["Pd", "1d", 0.5, 0.5, 0.5], ["Pd", "2h", 0.5, 0.5, 0.2431], ["Pd", "4i", 0, 0.5, 0.1153], ["Pd", "4i", 0, 0.5, 0.3732], ["In", "1b", 0, 0, 0.5], ["In", "2g", 0, 0, 0.2516]], "relaxed_in": "r²SCAN", "starting_structure": "a calculated one from the Alexandria database"}, "ground_state": {"method": "r²SCAN", "program": "dft", "energy_above_hull_meV_per_atom": 16, "magnetic_order": "none"}, "notes_on_the_results": {"notes": ["The free electrons' plasma energy is 2.97 eV (3.4 across c and 1.7 along c). The plasmon is given for light polarised across c, where the crystal conducts best. That polarisation's ε₁ first rises through zero at 0.53 eV, but with an ε₂ of 59 that is too damped to count as a plasmon. That polarisation has no plasmon up to 24 eV.", "For light polarised across c, the ε₂ of the transitions between bands is already over 1 at 0.3 eV, the lowest energy that is looked at, so no onset is given.", "At 633 nm, depending on the polarisation, it reflects 68% across c and 63% along c, a contrast of 5 points.", "The absorption of a small sphere of it in water has no strong, clear peak between 0.5 and 5 eV, but rises to 87 μm² per μm³ by 5 eV. The sphere's plasmon needs ε₁ near −3.5 and a small ε₂.", "From 0.3 eV, the lowest energy that is looked at, to 0.52 eV, ε₁ is negative for one polarisation and positive for another, and that is the widest of several such stretches. But to count as hyperbolic it has to be larger in size than ε₂ in both, and no such range is 0.05 eV wide. Within that stretch it comes nearest at 0.30 eV, where ε is −63 + 107i across c and 42 + 56i along c."]}, "run_times": {"this_property": ["r²SCAN single point with independent-particle optics (16 atoms, 256 k-points, 128-point k-mesh for the optics, 277 bands, k·p interpolation between the k-points): 10 min on 4 vCPUs (Intel Xeon)."]}}